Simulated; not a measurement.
{"film": "amorphous In₂O₃", "guest": "Mn", "method": "Plane-wave PAW DFT in our DFT code, at Γ, in fixed periodic cells with one added atom of the guest. Many starts were proposed by a learned potential, and r²SCAN found every structure here, with a cutoff of 330 eV, coarse grids and a held total spin. Energies are single points at those structures, with a free spin and the program's search for lower electronic states, in r²SCAN, r²SCAN+rVV10 and PBEsol at 570 eV, and in HSE06 and DD-PBE0 at 510 eV. (The cutoffs are smooth, and the program's warnings quote their upper ends, 10% higher.) Another method may prefer another site, spin or path than r²SCAN's. DD-PBE0 is PBE0 with 1/ε∞ of exact exchange, here 0.23. A full shell with a wide gap was tested for a magnetic state only in r²SCAN. There is no spin–orbit coupling, and no thermal or zero-point term. A cell's highest filled and lowest empty Kohn–Sham levels are given where they lie at the guest, shifted for its images, which can put them outside the gap.", "cells": "The film is modelled by 6 periodic cells, with no surface, which were chosen from 8 for a low energy and a wide gap. First the learned potential PET-MAD-S 1.6 quenched them from the melt at a median rate of about 60 K/ps, with springs to keep hot anions from pairing. r²SCAN, in an earlier build of our DFT code, then aged each by keeping whichever of over 100 local disturbances lowered it, and r²SCAN+rVV10 relaxed it to zero stress. This record uses 2 of them.", "check_against_measurements": "We found no measured energy of solution or charge level to check these against. Ten ions' bonds in silica, two silicate glasses and As₂Se₃ were a mean of 3.7% from those in X-ray absorption, and mostly too long, which missed our mark of 3%. The measured ions have compensating charges nearby, which these lack, and six are in a glass of another composition.", "known_errors": "Cells scatter by a median 0.14 eV, and in 10 trials another seed's first search moved the stablest energy by a mean of 0.15 eV (each about 6% of a typical one), and at worst by 0.65 eV. In cells four times as large, 9 energies at charge +1 moved by a mean of 0.02 eV (about 1%), 16 at +2 by 0.10 eV (2%), and 10 at higher charges by 0.25 eV (5%), and at worst by 0.53 eV. About a tenth of charged sites have a potential that is centred away from the guest, and can be further off. VASP's r²SCAN, at the same structures, differed from 21 energies of solution by a mean of 0.04 eV (1.5%). A search twice as hard found a site over 0.1 eV lower for 16 of 81 charges, and ended that much higher for 3. Real films have rarer and deeper sites, and other defects, than a few small cells do, and their density may differ.", "film_alone": {"atoms_in_a_cell": {"In": 42, "O": 63}, "density_g_per_cm3": 7.13, "r²SCAN_permittivity_at_Γ_as_a_median_of_three_cells": {"static": 15.25, "optical": 4.4}, "gap_at_Γ_eV": {"r²SCAN": 1.14, "r²SCAN+rVV10": 1.1, "PBEsol": 0.56, "HSE06": 2.1, "DD-PBE0": 2.64}}, "definitions": "An energy of solution is that of moving one atom from its own crystal (Mn started in its antiferromagnetic tetragonal (γ) form, which in r²SCAN and r²SCAN+rVV10 slides to bcc, relaxed in each semilocal method on a dense mesh), or from the vacuum, to the lowest site found in a cell. Any electrons go to or from the middle of that method's gap. A real contact sets another Fermi level, and each eV higher adds the charge × 1 eV, so a negative energy needn't mean that the metal dissolves. A charge is the whole cell's, and needn't be the guest's oxidation state. Its images are corrected by Kumagai and Oba's scheme. Charges from 0 to +4 were tried. A learned potential relaxed over 100 starts in a cell, in its voids and its bonds, and at each charge r²SCAN relaxed the lowest few and some others. In cell 1 r²SCAN also started from low sites found there for Ge, Pt and Sn. In cell 2 r²SCAN also started from low sites found there for Ru, Ge and Hf. The guest replaces no atom, so a slow reaction with the film could end lower. A charge has values only if r²SCAN leaves no loose electron, hole or spin in the film in at least half of the cells, though the film's own bonds may take up or give a pair of electrons. A level under 0 or over the gap lies in a band. Two of the film's atoms count as bonded up to 0.33 Å over their covalent radii's sum, unless both are Si, Ge, B or P and they share two or more N, O or C neighbours. A bond is listed as broken or made only if their distance also changes by over 0.5 Å, and a metal's contacts with metals, Si or Ge aren't listed.", "stablest_charge_at_mid-gap": {"r²SCAN": "+4", "r²SCAN+rVV10": "+4", "PBEsol": "+4", "HSE06": "+4", "DD-PBE0": "+4"}, "its_mean_energy_of_solution_eV": {"from_its_crystal": {"r²SCAN": -5.56, "r²SCAN+rVV10": -5.79, "PBEsol": -5.38}, "from_the_free_atom": {"r²SCAN": -8.79, "r²SCAN+rVV10": -9.25, "PBEsol": -9.93, "HSE06": -8.35, "DD-PBE0": -8.49}}, "references'_moments_μB": {"the_free_atom": 5.0, "an_atom_of_its_crystal": {"r²SCAN": 3.7, "r²SCAN+rVV10": 3.7, "PBEsol": 0.9}}, "methods_agree_on": {"the_sign_from_its_crystal": true, "the_sign_from_the_free_atom": true}, "by_charge": {"+4": {"mean_from_its_crystal_eV": {"r²SCAN": -5.56, "r²SCAN+rVV10": -5.79, "PBEsol": -5.38}, "mean_from_the_free_atom_eV": {"r²SCAN": -8.79, "r²SCAN+rVV10": -9.25, "PBEsol": -9.93, "HSE06": -8.35, "DD-PBE0": -8.49}, "r²SCAN_lowest_sites": {"cell 1": {"from_its_crystal_eV": -4.44, "charge_correction_in_that_eV": 1.14, "film's_bonds_changed": {"broken": {"In–O": 5}, "made": {"In–O": 4}}, "neighbours_Å": "O 1.86, O 1.88, O 1.93, O 1.94, O 1.95, O 1.97", "guest's_Bader_charge_e": 1.95, "cell's_moment_μB": 3.0, "guest's_Hirshfeld_moment_μB": 2.72, "atoms_within_3.6_Å_of_the_guest_xyz": "O 1.31 0.28 -1.29; O 1.03 -1.49 0.52; O -1.18 -1.03 -1.14; O 0.94 1.07 1.31; O -1.18 1.41 -0.67; O -1.30 -0.35 1.43; In 0.76 -0.75 2.46; In -0.46 0.42 -2.67; In -2.95 0.03 -0.24; In -0.38 2.89 0.55; In 2.94 -1.09 -0.54; In 0.38 -3.39 -0.27; O 1.53 3.17 -0.26"}, "cell 2": {"from_its_crystal_eV": -6.69, "charge_correction_in_that_eV": 0.73, "film's_bonds_changed": {"broken": {"In–O": 23}, "made": {"In–O": 26}}, "neighbours_Å": "O 1.78, O 1.78, O 1.85, O 1.88, O 1.98", "guest's_Bader_charge_e": 1.96, "cell's_moment_μB": 3.0, "guest's_Hirshfeld_moment_μB": 2.64, "highest_filled_level": {"over_the_film's_valence_edge_eV": 0.09, "share_on_the_guest": 0.4}, "atoms_within_3.6_Å_of_the_guest_xyz": "O 1.56 0.18 -0.83; O -0.04 -0.59 1.68; O -0.13 -1.73 -0.66; O -1.83 0.35 -0.27; O 0.13 1.97 0.14; In -2.32 -1.65 -0.81; In 1.08 2.16 -1.77; O -0.60 1.61 -2.93; In 1.27 0.11 3.20; O 2.78 0.95 1.98; O 0.16 2.06 2.88; In 1.65 2.81 1.39"}}}}, "charges_with_no_value": {"0": "In r²SCAN an electron lies in the film, away from the guest, in most or all of the cells.", "+1": "In r²SCAN an electron lies in the film, away from the guest, in most or all of the cells.", "+2": "In r²SCAN an electron lies in the film, away from the guest, in most or all of the cells.", "+3": "In r²SCAN an electron lies in the film, away from the guest, in most or all of the cells."}, "doubts": ["Some of these results are doubtful; see the notes after them."], "notes_on_the_results": {"doubts": ["The search found the cell lower at mid-gap at charge +3, which has no value.", "At charge +4 in cell 2, the program questions the state or energy in PBEsol (changed_orbitals)."]}, "run_times": ["the guest's starting places, by geometry alone, 2 runs: 5 to 6 s each on 4 vCPUs (AMD EPYC 9755).", "relaxations with a learned potential, and not DFT, 20 runs (106 atoms): 2 to 18 s each on one shared H100.", "relaxations at each charge, in r²SCAN at the searches' cutoff, in our DFT code, 2 runs (106 atoms): 131 to 152 s each on one H100.", "relaxations at each charge, in r²SCAN at the searches' cutoff, in our DFT code, 4 runs (106 atoms): 2 to 915 s each on 4 vCPUs (AMD EPYC 9755, Intel Xeon).", "single points in r²SCAN, then r²SCAN+rVV10, then PBEsol, with the search for lower states, in our DFT code, 4 runs (105 to 106 atoms): 98 to 281 s each on 8 vCPUs (AMD EPYC, AMD EPYC 9755).", "single points in HSE06, then DD-PBE0, with the search for lower states, in our DFT code, 2 runs (105 atoms): 24 to 28 s each on one H200.", "relaxations of the film with the guest taken out, in r²SCAN at the searches' cutoff, in our DFT code, 2 runs (105 atoms): 150 to 267 s each on 4 vCPUs (AMD EPYC 9755).", "single points in HSE06, then DD-PBE0, with the search for lower states, in our DFT code, 2 runs (106 atoms): 27 to 29 s each on one H100.", "single points in r²SCAN, with the search for lower states, in our DFT code (105 atoms): 49 s on 8 vCPUs (AMD EPYC 9755).", "the free atom in r²SCAN, in our DFT code (1 atoms): 28 s on 8 vCPUs (AMD EPYC).", "the free atom in r²SCAN+rVV10, in our DFT code (1 atoms): 37 s on 8 vCPUs (AMD EPYC).", "the free atom in PBEsol, in our DFT code (1 atoms): 21 s on 8 vCPUs (AMD EPYC).", "the free atom in HSE06, in our DFT code (1 atoms): 31 s on 8 vCPUs (AMD EPYC).", "the free atom in DD-PBE0, in our DFT code (1 atoms): 36 s on 8 vCPUs (AMD EPYC).", "the guest's own crystal, relaxed in r²SCAN, in our DFT code (2 atoms): 22 s on 8 vCPUs (AMD EPYC).", "the guest's own crystal, relaxed in r²SCAN+rVV10, in our DFT code (2 atoms): 30 s on 8 vCPUs (AMD EPYC).", "the guest's own crystal, relaxed in PBEsol, in our DFT code (2 atoms): 14 s on 8 vCPUs (AMD EPYC)."]}